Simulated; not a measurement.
{"material": "amorphous Ta₀.₉La₀.₁O₂.₄ on 4H-SiC", "family": "amorphous insulators on GaN and silicon carbide", "design": {"channel": "4H-SiC", "host": "Ta", "guest": "La", "share": 0.1, "nitrogen": 0}, "what": "one periodic stack of amorphous Ta₀.₉La₀.₁O₂.₄ and 4H-SiC(0001), with two interfaces", "formula": "La3Ta25C120H24O79Si120", "method": "Quenched from the melt with the learned potential PET-MAD, and partly relaxed in r²SCAN with the channel's inner planes held. The barriers use this stack's line-up, HSE06 edges for the channel, and dielectric-dependent PBE0 edges for the vibrating glass. The channel is two mirrored halves, whose backs are capped with hydrogen and face each other across a gap.", "check_against_measurements": {"summary": "Barriers for holes were compared with 18 photoemission values from three groups, mostly of simple oxides on GaN. A change of insulator within one group's values was 0.63 eV off, against 1.03 eV for predicting no change, but among the metal oxides alone it was hardly better than predicting no change. Barriers for electrons failed the same check (1.6 eV off, no better than no change), and oxynitrides, the interface's own dipole and the other properties are unchecked.", "properties": {"barrier for holes": {"bar": "missed, with an error in a change of 0.63 eV, where 0.5 was allowed and predicting no change gives 1.03", "least_change_taken_as_resolved": "0.65 eV"}}, "failed": {"barrier for electrons": "an error in a change of 1.63 eV, against a bar of 0.50 and 1.60 for predicting no change"}}, "known_limit": "Against 12 measured cases on GaN and SiC, ten of this method's conduction edges were within about 0.8 eV, as often high as low. MgO's was about 3 eV too low, and that of an oxide of Al and Ti 1.5 eV too high. So a change in the barrier for electrons between insulators was no better than predicting none.", "caveats": ["By our own rule, a cell is partly crystallised if its cations' strongest Bragg peak is over half a perfect crystal's. Glassy ones have 0.15 to 0.4 of it, and some lie between.", "The hybrid's gaps of these glasses can miss those of real films by about 2 eV either way. Silica's is 9.9 eV against a measured 8.9 (Afanas'ev and Stesmans, 2000), and MgO's barriers on GaN are 2.3 eV for holes and 0.1 for electrons, against a measured 1.2 and 2.8 (Supardan and colleagues, 2019)."], "quench_ps": 13.8, "partly_crystallised": false, "strongest_bragg_peak_of_the_cations": 0.292, "barriers_ev": {"electrons": 0.043, "holes": 2.393}, "r2scan_gap_at_one_k_point_ev": 2.258, "largest_force_left_ev_angstrom": 0.104, "structure_from_learned_potential": {"lattice_angstrom": [[9.228, 5.328, 0.0], [-9.228, 5.328, 0.0], [0.0, 0.0, 46.08]], "sites_fractional": [["Si", 0.9995, 0.5063, 0.5948], ["Si", 0.1669, 0.8345, 0.5954], ["Si", 0.998, 0.0017, 0.5947], ["Si", 0.1627, 0.335, 0.5936], ["Si", 0.33, 0.6705, 0.5957], ["Si", 0.3272, 0.1677, 0.596], ["Si", 0.5008, 0.5045, 0.5961], ["Si", 0.6641, 0.8316, 0.5956], ["Si", 0.5011, 0.0055, 0.5941], ["Si", 0.6681, 0.337, 0.5939], ["Si", 0.8296, 0.6672, 0.5947], ["Si", 0.8299, 0.1684, 0.5945], ["C", 0.1659, 0.6693, 0.5806], ["C", 0.3315, 0.0032, 0.582], ["C", 0.1639, 0.1685, 0.5806], ["C", 0.3322, 0.5028, 0.5824], ["C", 0.4987, 0.8353, 0.582], ["C", 0.4972, 0.3343, 0.5827], ["C", 0.665, 0.6676, 0.5806], ["C", 0.8307, 0.0005, 0.5818], ["C", 0.6663, 0.1703, 0.5799], ["C", 0.8329, 0.5033, 0.5805], ["C", 0.999, 0.8347, 0.5822], ["C", 0.9975, 0.3368, 0.5815], ["Si", 0.1666, 0.6672, 0.5401], ["Si", 0.3328, 0.0007, 0.5405], ["Si", 0.1663, 0.1669, 0.54], ["Si", 0.3334, 0.5008, 0.5406], ["Si", 0.4997, 0.8334, 0.5406], ["Si", 0.4992, 0.3334, 0.5408], ["Si", 0.6663, 0.6667, 0.5401], ["Si", 0.8326, 0.9998, 0.5405], ["Si", 0.6667, 0.1673, 0.5397], ["Si", 0.8334, 0.5006, 0.5399], ["Si", 0.9998, 0.8334, 0.5406], ["Si", 0.9994, 0.334, 0.5402], ["C", 0.1667, 0.5, 0.5265], ["C", 0.3333, 0.8333, 0.5265], ["C", 0.1667, 1.0, 0.5265], ["C", 0.3333, 0.3333, 0.5265], ["C", 0.5, 0.6667, 0.5265], ["C", 0.5, 0.1667, 0.5265], ["C", 0.6667, 0.5, 0.5265], ["C", 0.8333, 0.8333, 0.5265], ["C", 0.6667, 1.0, 0.5265], ["C", 0.8333, 0.3333, 0.5265], ["C", 0.0, 0.6667, 0.5265], ["C", 0.0, 0.1667, 0.5265], ["Si", 0.1667, 0.5, 0.4854], ["Si", 0.3333, 0.8333, 0.4854], ["Si", 0.1667, 1.0, 0.4854], ["Si", 0.3333, 0.3333, 0.4854], ["Si", 0.5, 0.6667, 0.4854], ["Si", 0.5, 0.1667, 0.4854], ["Si", 0.6667, 0.5, 0.4854], ["Si", 0.8333, 0.8333, 0.4854], ["Si", 0.6667, 1.0, 0.4854], ["Si", 0.8333, 0.3333, 0.4854], ["Si", 0.0, 0.6667, 0.4854], ["Si", 0.0, 0.1667, 0.4854], ["C", 0.1667, 0.6667, 0.4717], ["C", 0.3333, 0.0, 0.4717], ["C", 0.1667, 0.1667, 0.4717], ["C", 0.3333, 0.5, 0.4717], ["C", 0.5, 0.8333, 0.4717], ["C", 0.5, 0.3333, 0.4717], ["C", 0.6667, 0.6667, 0.4717], ["C", 0.8333, 0.0, 0.4717], ["C", 0.6667, 0.1667, 0.4717], ["C", 0.8333, 0.5, 0.4717], ["C", 0.0, 0.8333, 0.4717], ["C", 0.0, 0.3333, 0.4717], ["Si", 0.1667, 0.6667, 0.4308], ["Si", 0.3333, 0.0, 0.4308], ["Si", 0.1667, 0.1667, 0.4308], ["Si", 0.3333, 0.5, 0.4308], ["Si", 0.5, 0.8333, 0.4308], ["Si", 0.5, 0.3333, 0.4308], ["Si", 0.6667, 0.6667, 0.4308], ["Si", 0.8333, 0.0, 0.4308], ["Si", 0.6667, 0.1667, 0.4308], ["Si", 0.8333, 0.5, 0.4308], ["Si", 0.0, 0.8333, 0.4308], ["Si", 0.0, 0.3333, 0.4308], ["C", 1.0, 0.5, 0.4172], ["C", 0.1667, 0.8333, 0.4172], ["C", 0.0, 0.0, 0.4172], ["C", 0.1667, 0.3333, 0.4172], ["C", 0.3333, 0.6667, 0.4172], ["C", 0.3333, 0.1667, 0.4172], ["C", 0.5, 0.5, 0.4172], ["C", 0.6667, 0.8333, 0.4172], ["C", 0.5, 1.0, 0.4172], ["C", 0.6667, 0.3333, 0.4172], ["C", 0.8333, 0.6667, 0.4172], ["C", 0.8333, 0.1667, 0.4172], ["Si", 1.0, 0.5, 0.3761], ["Si", 0.1667, 0.8333, 0.3761], ["Si", 0.0, 0.0, 0.3761], ["Si", 0.1667, 0.3333, 0.3761], ["Si", 0.3333, 0.6667, 0.3761], ["Si", 0.3333, 0.1667, 0.3761], ["Si", 0.5, 0.5, 0.3761], ["Si", 0.6667, 0.8333, 0.3761], ["Si", 0.5, 1.0, 0.3761], ["Si", 0.6667, 0.3333, 0.3761], ["Si", 0.8333, 0.6667, 0.3761], ["Si", 0.8333, 0.1667, 0.3761], ["C", 0.1667, 0.6667, 0.3625], ["C", 0.3333, 0.0, 0.3625], ["C", 0.1667, 0.1667, 0.3625], ["C", 0.3333, 0.5, 0.3625], ["C", 0.5, 0.8333, 0.3625], ["C", 0.5, 0.3333, 0.3625], ["C", 0.6667, 0.6667, 0.3625], ["C", 0.8333, 0.0, 0.3625], ["C", 0.6667, 0.1667, 0.3625], ["C", 0.8333, 0.5, 0.3625], ["C", 0.0, 0.8333, 0.3625], ["C", 0.0, 0.3333, 0.3625], ["H", 0.1667, 0.6667, 0.3392], ["H", 0.3333, 0.0, 0.3392], ["H", 0.1667, 0.1667, 0.3392], ["H", 0.3333, 0.5, 0.3392], ["H", 0.5, 0.8333, 0.3392], ["H", 0.5, 0.3333, 0.3392], ["H", 0.6667, 0.6667, 0.3392], ["H", 0.8333, 0.0, 0.3392], ["H", 0.6667, 0.1667, 0.3392], ["H", 0.8333, 0.5, 0.3392], ["H", 0.0, 0.8333, 0.3392], ["H", 0.0, 0.3333, 0.3392], ["Si", 0.0024, 0.5044, 0.0017], ["Si", 0.169, 0.8374, 0.9991], ["Si", 0.9981, 0.0007, 0.0002], ["Si", 0.1695, 0.3364, 0.9994], ["Si", 0.3336, 0.6653, 0.9997], ["Si", 0.3322, 0.1674, 0.9983], ["Si", 0.4998, 0.502, 0.0003], ["Si", 0.6683, 0.8343, 0.0004], ["Si", 0.4988, 0.9999, 0.9999], ["Si", 0.6705, 0.3368, 0.9996], ["Si", 0.8325, 0.668, 0.0015], ["Si", 0.8353, 0.166, 0.9993], ["C", 0.17, 0.6702, 0.0136], ["C", 0.3352, 0.0029, 0.0135], ["C", 0.1657, 0.1678, 0.0131], ["C", 0.334, 0.5004, 0.0142], ["C", 0.5004, 0.8336, 0.0129], ["C", 0.5014, 0.3347, 0.0124], ["C", 0.666, 0.6677, 0.0142], ["C", 0.8327, 0.0005, 0.0142], ["C", 0.668, 0.1677, 0.0124], ["C", 0.8341, 0.5021, 0.0146], ["C", 0.0003, 0.8348, 0.0135], ["C", 0.0009, 0.3343, 0.0129], ["Si", 0.1676, 0.6677, 0.0545], ["Si", 0.3337, 0.0006, 0.0543], ["Si", 0.1666, 0.1669, 0.0542], ["Si", 0.3333, 0.4998, 0.0547], ["Si", 0.4998, 0.8332, 0.0544], ["Si", 0.5001, 0.3333, 0.054], ["Si", 0.6664, 0.6668, 0.0549], ["Si", 0.8332, 0.0001, 0.0548], ["Si", 0.6668, 0.1668, 0.0541], ["Si", 0.8332, 0.5003, 0.0551], ["Si", 0.0003, 0.8338, 0.0545], ["Si", 0.0002, 0.3331, 0.0543], ["C", 0.1667, 0.5, 0.0682], ["C", 0.3333, 0.8333, 0.0682], ["C", 0.1667, 1.0, 0.0682], ["C", 0.3333, 0.3333, 0.0682], ["C", 0.5, 0.6667, 0.0682], ["C", 0.5, 0.1667, 0.0682], ["C", 0.6667, 0.5, 0.0682], ["C", 0.8333, 0.8333, 0.0682], ["C", 0.6667, 1.0, 0.0682], ["C", 0.8333, 0.3333, 0.0682], ["C", 0.0, 0.6667, 0.0682], ["C", 0.0, 0.1667, 0.0682], ["Si", 0.1667, 0.5, 0.1093], ["Si", 0.3333, 0.8333, 0.1093], ["Si", 0.1667, 1.0, 0.1093], ["Si", 0.3333, 0.3333, 0.1093], ["Si", 0.5, 0.6667, 0.1093], ["Si", 0.5, 0.1667, 0.1093], ["Si", 0.6667, 0.5, 0.1093], ["Si", 0.8333, 0.8333, 0.1093], ["Si", 0.6667, 1.0, 0.1093], ["Si", 0.8333, 0.3333, 0.1093], ["Si", 0.0, 0.6667, 0.1093], ["Si", 0.0, 0.1667, 0.1093], ["C", 0.1667, 0.6667, 0.123], ["C", 0.3333, 0.0, 0.123], ["C", 0.1667, 0.1667, 0.123], ["C", 0.3333, 0.5, 0.123], ["C", 0.5, 0.8333, 0.123], ["C", 0.5, 0.3333, 0.123], ["C", 0.6667, 0.6667, 0.123], ["C", 0.8333, 0.0, 0.123], ["C", 0.6667, 0.1667, 0.123], ["C", 0.8333, 0.5, 0.123], ["C", 0.0, 0.8333, 0.123], ["C", 0.0, 0.3333, 0.123], ["Si", 0.1667, 0.6667, 0.1639], ["Si", 0.3333, 0.0, 0.1639], ["Si", 0.1667, 0.1667, 0.1639], ["Si", 0.3333, 0.5, 0.1639], ["Si", 0.5, 0.8333, 0.1639], ["Si", 0.5, 0.3333, 0.1639], ["Si", 0.6667, 0.6667, 0.1639], ["Si", 0.8333, 0.0, 0.1639], ["Si", 0.6667, 0.1667, 0.1639], ["Si", 0.8333, 0.5, 0.1639], ["Si", 0.0, 0.8333, 0.1639], ["Si", 0.0, 0.3333, 0.1639], ["C", 1.0, 0.5, 0.1775], ["C", 0.1667, 0.8333, 0.1775], ["C", 0.0, 0.0, 0.1775], ["C", 0.1667, 0.3333, 0.1775], ["C", 0.3333, 0.6667, 0.1775], ["C", 0.3333, 0.1667, 0.1775], ["C", 0.5, 0.5, 0.1775], ["C", 0.6667, 0.8333, 0.1775], ["C", 0.5, 1.0, 0.1775], ["C", 0.6667, 0.3333, 0.1775], ["C", 0.8333, 0.6667, 0.1775], ["C", 0.8333, 0.1667, 0.1775], ["Si", 1.0, 0.5, 0.2186], ["Si", 0.1667, 0.8333, 0.2186], ["Si", 0.0, 0.0, 0.2186], ["Si", 0.1667, 0.3333, 0.2186], ["Si", 0.3333, 0.6667, 0.2186], ["Si", 0.3333, 0.1667, 0.2186], ["Si", 0.5, 0.5, 0.2186], ["Si", 0.6667, 0.8333, 0.2186], ["Si", 0.5, 1.0, 0.2186], ["Si", 0.6667, 0.3333, 0.2186], ["Si", 0.8333, 0.6667, 0.2186], ["Si", 0.8333, 0.1667, 0.2186], ["C", 0.1667, 0.6667, 0.2323], ["C", 0.3333, 0.0, 0.2323], ["C", 0.1667, 0.1667, 0.2323], ["C", 0.3333, 0.5, 0.2323], ["C", 0.5, 0.8333, 0.2323], ["C", 0.5, 0.3333, 0.2323], ["C", 0.6667, 0.6667, 0.2323], ["C", 0.8333, 0.0, 0.2323], ["C", 0.6667, 0.1667, 0.2323], ["C", 0.8333, 0.5, 0.2323], ["C", 0.0, 0.8333, 0.2323], ["C", 0.0, 0.3333, 0.2323], ["H", 0.1667, 0.6667, 0.2555], ["H", 0.3333, 0.0, 0.2555], ["H", 0.1667, 0.1667, 0.2555], ["H", 0.3333, 0.5, 0.2555], ["H", 0.5, 0.8333, 0.2555], ["H", 0.5, 0.3333, 0.2555], ["H", 0.6667, 0.6667, 0.2555], ["H", 0.8333, 0.0, 0.2555], ["H", 0.6667, 0.1667, 0.2555], ["H", 0.8333, 0.5, 0.2555], ["H", 0.0, 0.8333, 0.2555], ["H", 0.0, 0.3333, 0.2555], ["O", 0.5473, 0.505, 0.8543], ["O", 0.1713, 0.8505, 0.9646], ["O", 0.8073, 0.8326, 0.9184], ["O", 0.4223, 0.1009, 0.913], ["Ta", 0.1477, 0.179, 0.653], ["La", 0.571, 0.437, 0.7595], ["O", 0.1333, 0.3687, 0.7297], ["Ta", 0.6505, 0.2315, 0.8153], ["Ta", 0.6604, 0.666, 0.9367], ["O", 0.7201, 0.6715, 0.7487], ["O", 0.3619, 0.3919, 0.7953], ["Ta", 0.668, 0.1704, 0.6547], ["O", 0.5018, 0.5195, 0.9645], ["O", 0.6005, 0.6329, 0.799], ["O", 0.4772, 0.1531, 0.8408], ["O", 0.1482, 0.3213, 0.63], ["O", 0.8254, 0.9266, 0.7986], ["O", 0.0194, 0.2572, 0.7883], ["O", 0.586, 0.254, 0.7293], ["O", 0.2987, 0.1671, 0.6318], ["Ta", 0.4329, 0.0377, 0.7075], ["O", 0.321, 0.1646, 0.9637], ["O", 0.5038, 0.7958, 0.773], ["O", 0.4848, 0.616, 0.6864], ["O", 0.6807, 0.8324, 0.9644], ["O", 0.8334, 0.1965, 0.7274], ["O", 0.0036, 0.116, 0.6847], ["O", 0.2813, 0.3452, 0.9076], ["O", 0.4933, 0.6276, 0.9165], ["O", 0.9832, 0.9982, 0.9644], ["O", 0.462, 0.1595, 0.7846], ["La", 0.5075, 0.3273, 0.8871], ["O", 0.8878, 0.4153, 0.912], ["O", 0.6862, 0.0122, 0.915], ["La", 0.1694, 0.0021, 0.9306], ["O", 0.0008, 0.5264, 0.6303], ["O", 0.2576, 0.8532, 0.7723], ["O", 0.326, 0.8615, 0.6858], ["O", 0.1796, 0.0062, 0.8105], ["O", 0.6716, 0.0381, 0.6826], ["Ta", 0.299, 0.4705, 0.7025], ["O", 0.2424, 0.1365, 0.8689], ["O", 0.7772, 0.9378, 0.74], ["O", 0.1888, 0.5453, 0.912], ["O", 0.0086, 0.0162, 0.6304], ["O", 0.8165, 0.1704, 0.6298], ["O", 0.3198, 0.8651, 0.8259], ["O", 0.0112, 0.1096, 0.9107], ["O", 0.8409, 0.1492, 0.9639], ["O", 0.0138, 0.6956, 0.9202], ["O", 0.1757, 0.8273, 0.6308], ["O", 0.3901, 0.4817, 0.7405], ["Ta", 0.6889, 0.1816, 0.7502], ["O", 0.3532, 0.8197, 0.9085], ["O", 0.5017, 0.1607, 0.6758], ["Ta", 0.8892, 0.1142, 0.8128], ["O", 0.2873, 0.0393, 0.7292], ["O", 0.7271, 0.3452, 0.7801], ["Ta", 0.4366, 0.5272, 0.827], ["O", 0.6971, 0.3548, 0.964], ["Ta", 0.6386, 0.6683, 0.6603], ["Ta", 0.8516, 0.5067, 0.9412], ["O", 0.6606, 0.8118, 0.6307], ["Ta", 0.8177, 0.0167, 0.7022], ["O", 0.2046, 0.1776, 0.763], ["Ta", 0.2771, 0.9973, 0.8438], ["Ta", 0.5004, 0.9883, 0.9236], ["O", 0.0048, 0.1175, 0.8422], ["O", 0.0186, 0.5603, 0.8658], ["Ta", 0.2019, 0.7101, 0.6601], ["O", 0.2545, 0.3974, 0.8492], ["O", 0.6949, 0.5245, 0.9182], ["Ta", 0.2741, 0.0441, 0.7723], ["O", 0.8158, 0.6565, 0.9655], ["O", 0.6986, 0.1017, 0.79], ["O", 0.989, 0.2928, 0.8777], ["O", 0.8052, 0.3442, 0.6762], ["O", 0.2067, 0.5576, 0.6835], ["O", 0.6719, 0.2415, 0.8863], ["O", 0.4983, 0.9922, 0.9639], ["Ta", 0.8535, 0.352, 0.8707], ["O", 0.7493, 0.3968, 0.8378], ["Ta", 0.3342, 0.7449, 0.7936], ["Ta", 0.8514, 0.0196, 0.9351], ["O", 0.1846, 0.357, 0.9638], ["Ta", 0.2046, 0.3609, 0.7664], ["Ta", 0.8454, 0.5192, 0.659], ["O", 0.4054, 0.6864, 0.8275], ["Ta", 0.1388, 0.6836, 0.8948], ["O", 0.2829, 0.3124, 0.6826], ["O", 0.5139, 0.5214, 0.6313], ["O", 0.2217, 0.5516, 0.7818], ["O", 0.6879, 0.3446, 0.6295], ["O", 0.7876, 0.1874, 0.8379], ["O", 0.5376, 0.9978, 0.7359], ["Ta", 0.142, 0.2495, 0.8751], ["O", 0.1815, 0.8638, 0.8753], ["O", 0.3157, 0.6766, 0.6311], ["O", 0.0163, 0.6566, 0.6775], ["O", 0.8165, 0.6546, 0.6304], ["Ta", 0.6858, 0.7929, 0.771], ["O", 0.9948, 0.5136, 0.9665], ["O", 0.52, 0.0294, 0.629], ["Ta", 0.3035, 0.5025, 0.9355], ["O", 0.7083, 0.5516, 0.6788], ["O", 0.3336, 0.65, 0.9643], ["O", 0.765, 0.8406, 0.684]]}, "structure_after_r2scan": {"lattice_angstrom": [[9.228, 5.328, 0.0], [-9.228, 5.328, 0.0], [0.0, 0.0, 46.08]], "sites_fractional": [["Si", 0.9995, 0.5042, 0.5945], ["Si", 0.1671, 0.8323, 0.5955], ["Si", 0.997, 0.9991, 0.5944], ["Si", 0.1624, 0.3324, 0.5936], ["Si", 0.3296, 0.6675, 0.5952], ["Si", 0.327, 0.1652, 0.5957], ["Si", 0.5001, 0.5017, 0.5956], ["Si", 0.6634, 0.8291, 0.5955], ["Si", 0.5011, 0.0035, 0.5941], ["Si", 0.6679, 0.335, 0.5938], ["Si", 0.8292, 0.6652, 0.5946], ["Si", 0.8298, 0.166, 0.5944], ["C", 0.1656, 0.6673, 0.5805], ["C", 0.3315, 0.0011, 0.582], ["C", 0.1636, 0.1665, 0.5805], ["C", 0.3316, 0.5002, 0.5823], ["C", 0.4984, 0.8334, 0.582], ["C", 0.4971, 0.3322, 0.5827], ["C", 0.6648, 0.6657, 0.5805], ["C", 0.8301, 0.9984, 0.5818], ["C", 0.6664, 0.1686, 0.5799], ["C", 0.8327, 0.5015, 0.5806], ["C", 0.9991, 0.8326, 0.5822], ["C", 0.9974, 0.3348, 0.5816], ["Si", 0.1665, 0.6669, 0.54], ["Si", 0.3328, 0.0002, 0.5405], ["Si", 0.1662, 0.1665, 0.5399], ["Si", 0.3332, 0.5002, 0.5405], ["Si", 0.4997, 0.8331, 0.5405], ["Si", 0.4992, 0.3328, 0.5407], ["Si", 0.6663, 0.6664, 0.5401], ["Si", 0.8324, 0.9994, 0.5404], ["Si", 0.6667, 0.167, 0.5397], ["Si", 0.8334, 0.5003, 0.5399], ["Si", 0.9998, 0.833, 0.5405], ["Si", 0.9994, 0.3337, 0.5402], ["C", 0.1667, 0.5, 0.5265], ["C", 0.3333, 0.8333, 0.5265], ["C", 0.1667, 1.0, 0.5265], ["C", 0.3333, 0.3333, 0.5265], ["C", 0.5, 0.6667, 0.5265], ["C", 0.5, 0.1667, 0.5265], ["C", 0.6667, 0.5, 0.5265], ["C", 0.8333, 0.8333, 0.5265], ["C", 0.6667, 1.0, 0.5265], ["C", 0.8333, 0.3333, 0.5265], ["C", 0.0, 0.6667, 0.5265], ["C", 0.0, 0.1667, 0.5265], ["Si", 0.1667, 0.5, 0.4854], ["Si", 0.3333, 0.8333, 0.4854], ["Si", 0.1667, 1.0, 0.4854], ["Si", 0.3333, 0.3333, 0.4854], ["Si", 0.5, 0.6667, 0.4854], ["Si", 0.5, 0.1667, 0.4854], ["Si", 0.6667, 0.5, 0.4854], ["Si", 0.8333, 0.8333, 0.4854], ["Si", 0.6667, 1.0, 0.4854], ["Si", 0.8333, 0.3333, 0.4854], ["Si", 0.0, 0.6667, 0.4854], ["Si", 0.0, 0.1667, 0.4854], ["C", 0.1667, 0.6667, 0.4717], ["C", 0.3333, 0.0, 0.4717], ["C", 0.1667, 0.1667, 0.4717], ["C", 0.3333, 0.5, 0.4717], ["C", 0.5, 0.8333, 0.4717], ["C", 0.5, 0.3333, 0.4717], ["C", 0.6667, 0.6667, 0.4717], ["C", 0.8333, 0.0, 0.4717], ["C", 0.6667, 0.1667, 0.4717], ["C", 0.8333, 0.5, 0.4717], ["C", 0.0, 0.8333, 0.4717], ["C", 0.0, 0.3333, 0.4717], ["Si", 0.1667, 0.6667, 0.4308], ["Si", 0.3333, 0.0, 0.4308], ["Si", 0.1667, 0.1667, 0.4308], ["Si", 0.3333, 0.5, 0.4308], ["Si", 0.5, 0.8333, 0.4308], ["Si", 0.5, 0.3333, 0.4308], ["Si", 0.6667, 0.6667, 0.4308], ["Si", 0.8333, 0.0, 0.4308], ["Si", 0.6667, 0.1667, 0.4308], ["Si", 0.8333, 0.5, 0.4308], ["Si", 0.0, 0.8333, 0.4308], ["Si", 0.0, 0.3333, 0.4308], ["C", 1.0, 0.5, 0.4172], ["C", 0.1667, 0.8333, 0.4172], ["C", 0.0, 0.0, 0.4172], ["C", 0.1667, 0.3333, 0.4172], ["C", 0.3333, 0.6667, 0.4172], ["C", 0.3333, 0.1667, 0.4172], ["C", 0.5, 0.5, 0.4172], ["C", 0.6667, 0.8333, 0.4172], ["C", 0.5, 1.0, 0.4172], ["C", 0.6667, 0.3333, 0.4172], ["C", 0.8333, 0.6667, 0.4172], ["C", 0.8333, 0.1667, 0.4172], ["Si", 1.0, 0.5, 0.3761], ["Si", 0.1667, 0.8333, 0.3761], ["Si", 0.0, 0.0, 0.3761], ["Si", 0.1667, 0.3333, 0.3761], ["Si", 0.3333, 0.6667, 0.3761], ["Si", 0.3333, 0.1667, 0.3761], ["Si", 0.5, 0.5, 0.3761], ["Si", 0.6667, 0.8333, 0.3761], ["Si", 0.5, 1.0, 0.3761], ["Si", 0.6667, 0.3333, 0.3761], ["Si", 0.8333, 0.6667, 0.3761], ["Si", 0.8333, 0.1667, 0.3761], ["C", 0.1667, 0.6667, 0.3625], ["C", 0.3333, 0.0, 0.3625], ["C", 0.1667, 0.1667, 0.3625], ["C", 0.3333, 0.5, 0.3625], ["C", 0.5, 0.8333, 0.3625], ["C", 0.5, 0.3333, 0.3625], ["C", 0.6667, 0.6667, 0.3625], ["C", 0.8333, 0.0, 0.3625], ["C", 0.6667, 0.1667, 0.3625], ["C", 0.8333, 0.5, 0.3625], ["C", 0.0, 0.8333, 0.3625], ["C", 0.0, 0.3333, 0.3625], ["H", 0.1667, 0.6667, 0.3392], ["H", 0.3333, 0.0, 0.3392], ["H", 0.1667, 0.1667, 0.3392], ["H", 0.3333, 0.5, 0.3392], ["H", 0.5, 0.8333, 0.3392], ["H", 0.5, 0.3333, 0.3392], ["H", 0.6667, 0.6667, 0.3392], ["H", 0.8333, 0.0, 0.3392], ["H", 0.6667, 0.1667, 0.3392], ["H", 0.8333, 0.5, 0.3392], ["H", 0.0, 0.8333, 0.3392], ["H", 0.0, 0.3333, 0.3392], ["Si", 0.0026, 0.5014, 0.0019], ["Si", 0.169, 0.8338, 0.9995], ["Si", 0.9999, 0.9985, 0.0008], ["Si", 0.1705, 0.3344, 0.9996], ["Si", 0.3341, 0.664, 0.9997], ["Si", 0.3317, 0.1646, 0.9986], ["Si", 0.5, 0.4999, 0.0004], ["Si", 0.6701, 0.8326, 0.0003], ["Si", 0.5009, 0.0, 0.9975], ["Si", 0.6702, 0.3341, 0.0001], ["Si", 0.8334, 0.6658, 0.0018], ["Si", 0.837, 0.1638, 0.9992], ["C", 0.17, 0.6673, 0.0136], ["C", 0.3368, 0.0005, 0.0129], ["C", 0.1666, 0.1666, 0.0134], ["C", 0.3347, 0.4994, 0.0142], ["C", 0.5016, 0.8336, 0.0119], ["C", 0.5013, 0.3328, 0.0124], ["C", 0.6667, 0.6657, 0.0141], ["C", 0.8337, 0.9986, 0.0142], ["C", 0.6687, 0.1653, 0.0119], ["C", 0.8346, 0.5, 0.0148], ["C", 0.0009, 0.8324, 0.0138], ["C", 0.0018, 0.3325, 0.0129], ["Si", 0.1677, 0.6671, 0.0546], ["Si", 0.3344, 0.0002, 0.0539], ["Si", 0.1666, 0.1667, 0.0543], ["Si", 0.3333, 0.4996, 0.0547], ["Si", 0.5, 0.8336, 0.0539], ["Si", 0.5, 0.3329, 0.054], ["Si", 0.6664, 0.6665, 0.0549], ["Si", 0.8332, 0.9997, 0.0548], ["Si", 0.6666, 0.1659, 0.0539], ["Si", 0.8333, 0.5, 0.0552], ["Si", 0.0002, 0.8332, 0.0547], ["Si", 0.0003, 0.3326, 0.0544], ["C", 0.1667, 0.5, 0.0682], ["C", 0.3333, 0.8333, 0.0682], ["C", 0.1667, 1.0, 0.0682], ["C", 0.3333, 0.3333, 0.0682], ["C", 0.5, 0.6667, 0.0682], ["C", 0.5, 0.1667, 0.0682], ["C", 0.6667, 0.5, 0.0682], ["C", 0.8333, 0.8333, 0.0682], ["C", 0.6667, 1.0, 0.0682], ["C", 0.8333, 0.3333, 0.0682], ["C", 0.0, 0.6667, 0.0682], ["C", 0.0, 0.1667, 0.0682], ["Si", 0.1667, 0.5, 0.1093], ["Si", 0.3333, 0.8333, 0.1093], ["Si", 0.1667, 1.0, 0.1093], ["Si", 0.3333, 0.3333, 0.1093], ["Si", 0.5, 0.6667, 0.1093], ["Si", 0.5, 0.1667, 0.1093], ["Si", 0.6667, 0.5, 0.1093], ["Si", 0.8333, 0.8333, 0.1093], ["Si", 0.6667, 1.0, 0.1093], ["Si", 0.8333, 0.3333, 0.1093], ["Si", 0.0, 0.6667, 0.1093], ["Si", 0.0, 0.1667, 0.1093], ["C", 0.1667, 0.6667, 0.123], ["C", 0.3333, 0.0, 0.123], ["C", 0.1667, 0.1667, 0.123], ["C", 0.3333, 0.5, 0.123], ["C", 0.5, 0.8333, 0.123], ["C", 0.5, 0.3333, 0.123], ["C", 0.6667, 0.6667, 0.123], ["C", 0.8333, 0.0, 0.123], ["C", 0.6667, 0.1667, 0.123], ["C", 0.8333, 0.5, 0.123], ["C", 0.0, 0.8333, 0.123], ["C", 0.0, 0.3333, 0.123], ["Si", 0.1667, 0.6667, 0.1639], ["Si", 0.3333, 0.0, 0.1639], ["Si", 0.1667, 0.1667, 0.1639], ["Si", 0.3333, 0.5, 0.1639], ["Si", 0.5, 0.8333, 0.1639], ["Si", 0.5, 0.3333, 0.1639], ["Si", 0.6667, 0.6667, 0.1639], ["Si", 0.8333, 0.0, 0.1639], ["Si", 0.6667, 0.1667, 0.1639], ["Si", 0.8333, 0.5, 0.1639], ["Si", 0.0, 0.8333, 0.1639], ["Si", 0.0, 0.3333, 0.1639], ["C", 1.0, 0.5, 0.1775], ["C", 0.1667, 0.8333, 0.1775], ["C", 0.0, 0.0, 0.1775], ["C", 0.1667, 0.3333, 0.1775], ["C", 0.3333, 0.6667, 0.1775], ["C", 0.3333, 0.1667, 0.1775], ["C", 0.5, 0.5, 0.1775], ["C", 0.6667, 0.8333, 0.1775], ["C", 0.5, 1.0, 0.1775], ["C", 0.6667, 0.3333, 0.1775], ["C", 0.8333, 0.6667, 0.1775], ["C", 0.8333, 0.1667, 0.1775], ["Si", 1.0, 0.5, 0.2186], ["Si", 0.1667, 0.8333, 0.2186], ["Si", 0.0, 0.0, 0.2186], ["Si", 0.1667, 0.3333, 0.2186], ["Si", 0.3333, 0.6667, 0.2186], ["Si", 0.3333, 0.1667, 0.2186], ["Si", 0.5, 0.5, 0.2186], ["Si", 0.6667, 0.8333, 0.2186], ["Si", 0.5, 1.0, 0.2186], ["Si", 0.6667, 0.3333, 0.2186], ["Si", 0.8333, 0.6667, 0.2186], ["Si", 0.8333, 0.1667, 0.2186], ["C", 0.1667, 0.6667, 0.2323], ["C", 0.3333, 0.0, 0.2323], ["C", 0.1667, 0.1667, 0.2323], ["C", 0.3333, 0.5, 0.2323], ["C", 0.5, 0.8333, 0.2323], ["C", 0.5, 0.3333, 0.2323], ["C", 0.6667, 0.6667, 0.2323], ["C", 0.8333, 0.0, 0.2323], ["C", 0.6667, 0.1667, 0.2323], ["C", 0.8333, 0.5, 0.2323], ["C", 0.0, 0.8333, 0.2323], ["C", 0.0, 0.3333, 0.2323], ["H", 0.1667, 0.6667, 0.2555], ["H", 0.3333, 0.0, 0.2555], ["H", 0.1667, 0.1667, 0.2555], ["H", 0.3333, 0.5, 0.2555], ["H", 0.5, 0.8333, 0.2555], ["H", 0.5, 0.3333, 0.2555], ["H", 0.6667, 0.6667, 0.2555], ["H", 0.8333, 0.0, 0.2555], ["H", 0.6667, 0.1667, 0.2555], ["H", 0.8333, 0.5, 0.2555], ["H", 0.0, 0.8333, 0.2555], ["H", 0.0, 0.3333, 0.2555], ["O", 0.5378, 0.484, 0.8516], ["O", 0.1672, 0.8372, 0.9649], ["O", 0.818, 0.8255, 0.9188], ["O", 0.418, 0.1108, 0.9143], ["Ta", 0.1459, 0.1713, 0.6524], ["La", 0.572, 0.4235, 0.7601], ["O", 0.1312, 0.3532, 0.7297], ["Ta", 0.6486, 0.2083, 0.8168], ["Ta", 0.6646, 0.6643, 0.9365], ["O", 0.7263, 0.6577, 0.749], ["O", 0.3588, 0.364, 0.7947], ["Ta", 0.6695, 0.1682, 0.6544], ["O", 0.5002, 0.5171, 0.9643], ["O", 0.59, 0.6113, 0.7971], ["O", 0.4739, 0.1303, 0.8407], ["O", 0.1476, 0.3156, 0.6301], ["O", 0.8239, 0.9046, 0.7989], ["O", 0.0206, 0.2335, 0.7891], ["O", 0.5905, 0.2402, 0.7302], ["O", 0.2972, 0.162, 0.6314], ["Ta", 0.4415, 0.0254, 0.7064], ["O", 0.3177, 0.1594, 0.9641], ["O", 0.5023, 0.7794, 0.772], ["O", 0.4816, 0.6063, 0.6857], ["O", 0.6878, 0.8288, 0.9644], ["O", 0.8337, 0.1852, 0.7289], ["O", 0.0005, 0.1052, 0.6848], ["O", 0.2891, 0.3433, 0.9065], ["O", 0.4984, 0.6284, 0.9163], ["O", 0.9887, 0.9923, 0.9651], ["O", 0.4572, 0.1319, 0.7835], ["La", 0.5161, 0.317, 0.8863], ["O", 0.8587, 0.3868, 0.9132], ["O", 0.6957, 0.9964, 0.916], ["La", 0.1724, 0.9905, 0.9317], ["O", 0.0015, 0.5236, 0.6303], ["O", 0.252, 0.8291, 0.7712], ["O", 0.3324, 0.8514, 0.6843], ["O", 0.1754, 0.9872, 0.8087], ["O", 0.6696, 0.036, 0.6833], ["Ta", 0.2969, 0.4602, 0.7023], ["O", 0.2476, 0.1284, 0.8675], ["O", 0.776, 0.9233, 0.7398], ["O", 0.1993, 0.5466, 0.9121], ["O", 0.005, 0.0109, 0.6301], ["O", 0.8172, 0.167, 0.6298], ["O", 0.3152, 0.8466, 0.8248], ["O", 0.0213, 0.1011, 0.9109], ["O", 0.8477, 0.1462, 0.9639], ["O", 0.0161, 0.6765, 0.9191], ["O", 0.1761, 0.8228, 0.631], ["O", 0.3885, 0.4626, 0.74], ["Ta", 0.6862, 0.1626, 0.7517], ["O", 0.365, 0.8379, 0.9054], ["O", 0.5028, 0.1562, 0.6759], ["Ta", 0.8905, 0.0923, 0.814], ["O", 0.2926, 0.0212, 0.7276], ["O", 0.7217, 0.3276, 0.7831], ["Ta", 0.4218, 0.5036, 0.8258], ["O", 0.6943, 0.3507, 0.9645], ["Ta", 0.6354, 0.6605, 0.6594], ["Ta", 0.8488, 0.4999, 0.9421], ["O", 0.6577, 0.8069, 0.6306], ["Ta", 0.8161, 0.0081, 0.7024], ["O", 0.2004, 0.155, 0.7608], ["Ta", 0.2706, 0.9785, 0.8423], ["Ta", 0.5187, 0.0089, 0.9194], ["O", 0.0023, 0.0964, 0.8437], ["O", 0.0108, 0.5311, 0.8682], ["Ta", 0.2001, 0.7, 0.6594], ["O", 0.2434, 0.3826, 0.8482], ["O", 0.6937, 0.5182, 0.9182], ["Ta", 0.2712, 0.0195, 0.7706], ["O", 0.8166, 0.6501, 0.9655], ["O", 0.6941, 0.0803, 0.7913], ["O", 0.9885, 0.2752, 0.8793], ["O", 0.8078, 0.3416, 0.6762], ["O", 0.2035, 0.5476, 0.6835], ["O", 0.6538, 0.1792, 0.8893], ["O", 0.5083, 0.0008, 0.961], ["Ta", 0.8459, 0.3212, 0.874], ["O", 0.7351, 0.3646, 0.8437], ["Ta", 0.3335, 0.7249, 0.793], ["Ta", 0.8575, 0.0133, 0.9359], ["O", 0.1879, 0.3541, 0.9638], ["Ta", 0.2014, 0.335, 0.7657], ["Ta", 0.8463, 0.5163, 0.6589], ["O", 0.4107, 0.6757, 0.827], ["Ta", 0.1432, 0.6742, 0.8933], ["O", 0.2798, 0.3032, 0.6823], ["O", 0.5112, 0.5145, 0.631], ["O", 0.2266, 0.5288, 0.7828], ["O", 0.6882, 0.3414, 0.6296], ["O", 0.7903, 0.1701, 0.8385], ["O", 0.5408, 0.9824, 0.7361], ["Ta", 0.1477, 0.235, 0.8766], ["O", 0.1656, 0.8452, 0.8723], ["O", 0.3145, 0.6684, 0.6307], ["O", 0.0165, 0.6531, 0.6777], ["O", 0.8148, 0.6508, 0.6304], ["Ta", 0.6856, 0.7764, 0.7709], ["O", 0.9933, 0.5059, 0.9664], ["O", 0.5208, 0.0271, 0.629], ["Ta", 0.3123, 0.5023, 0.9366], ["O", 0.7075, 0.5469, 0.6786], ["O", 0.3339, 0.6475, 0.9641], ["O", 0.7592, 0.8344, 0.6834]]}, "definitions": "The barrier for holes is the channel's valence edge less the insulator's, and that for electrons is the insulator's conduction edge less the channel's. By our own rule, the glass's valence edge passes over one filled level for every 20 anions, which in oxides usually puts it 0.2 to 0.7 eV under the highest, and with nitrogen can put it further. Its conduction edge passes over up to as many empty levels that are spread over fewer than ten atoms.", "run_times": ["r²SCAN and HSE06 on the channel's crystal (8 atoms): 8 s on 16 vCPUs (Intel Xeon).", "melt, quench and vibrations of the glass with PET-MAD, 6 runs (102 atoms): 1,970 to 2,643 s each on 4 vCPUs (AMD EPYC).", "r²SCAN relaxation of the glass in the DFT code, 6 runs (102 atoms): 142 to 890 s each on 16 vCPUs (AMD EPYC, Intel Xeon).", "levels of the glass in the DFT code, once with HSE06 and twice with dielectric-dependent PBE0, 6 runs (102 atoms): 246 to 553 s each on 16 vCPUs (AMD EPYC).", "melt and quench of the insulator on the channel with PET-MAD, 10 runs (275 atoms): 1,286 to 1,705 s each on 16 vCPUs (AMD EPYC).", "r²SCAN relaxation of the stack in the DFT code, 10 runs (371 atoms): 244 to 424 s each on 16 vCPUs (AMD EPYC, Intel Xeon)."]}